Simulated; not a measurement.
{"series": "exchange with a surface group, as the face changes (reaction: GeH₃SiH₃(g) + H* → SiH₃* + GeH₄(g); crystal: Ge; cover of the other sites: H; at a surface Ge atom)", "what_changes": "the face", "about": "These values are gathered from the members' own records, and the series may have further members that aren't given here. A pair of members is compared in the methods that have both. The methods disagree on it if two put it in opposite orders, each by more than any stated margin, and it's otherwise too close to tell if one is within that margin. Signs are counted likewise. A percentage is null where the mean size is within the margin. Agreement between methods doesn't show that they're right.", "quantities": [{"quantity": "the barrier from the lowest earlier minimum on the surface to the saddle, in eV", "methods_and_checks": ["Plane-wave PAW DFT on slabs in the DFT code, with no zero-point terms. A learned potential proposed the structures, r²SCAN+rVV10 converged them, and any other method is a single point on those. This sort of step hasn't been checked against measurements. Where 17 of our saddles' energies from the gas were set against experiments, mostly for small molecules on silicon and metals, r²SCAN+rVV10 was off by 0.38 eV on average (70% of their mean size), and too low in 16. On the same structures the error was 0.30 eV (55%) in rev-vdW-DF2, 0.28 eV (51%) in RPBE. RPBE has no dispersion term, so can put a state that dispersion binds, as it does a large adsorbed molecule, far too high. The methods' agreement is therefore also counted without it. A value “on a cluster” is a hybrid's on the slab, corrected to the named method on a cluster that is cut from it, and so isn't independent of that hybrid's."], "members": [{"member": "(001)-2×1", "note": "Its value was withheld."}, {"member": "(110)", "r²SCAN+rVV10": 2.19, "CCSD(T) on a cluster": 2.58, "HSE06-D3(BJ)": 2.19, "rev-vdW-DF2": 2.0, "RPBE": 2.23, "ωB97M-V": 2.63}, {"member": "(111)", "r²SCAN+rVV10": 2.12, "CCSD(T) on a cluster": 2.49, "HSE06-D3(BJ)": 2.13, "rev-vdW-DF2": 1.94, "RPBE": 2.18, "ωB97M-V": 2.55}], "agreement": {"margin": 0.03, "all methods but CCSD(T) on a cluster and RPBE": {"on_each_member's_sign": {"agree": 2, "disagree": 0}, "on_each_pair's_order": {"agree": 1, "disagree": 0}}, "all methods": {"on_each_member's_sign": {"agree": 2, "disagree": 0}, "on_each_pair's_order": {"agree": 1, "disagree": 0}}, "HSE06-D3(BJ) against r²SCAN+rVV10": {"on_each_member's_sign": {"agree": 2, "disagree": 0}, "on_each_pair's_order": {"agree": 1, "disagree": 0}, "mean_difference": 0.005, "mean_absolute_difference_as_percent_of_the_mean_size": 0.2, "mean_absolute_difference_in_changes_between_members_as_percent_of_their_mean_size": 14.3}, "rev-vdW-DF2 against r²SCAN+rVV10": {"on_each_member's_sign": {"agree": 2, "disagree": 0}, "on_each_pair's_order": {"agree": 1, "disagree": 0}, "mean_difference": -0.185, "mean_absolute_difference_as_percent_of_the_mean_size": 8.6, "mean_absolute_difference_in_changes_between_members_as_percent_of_their_mean_size": 14.3}, "ωB97M-V against r²SCAN+rVV10": {"on_each_member's_sign": {"agree": 2, "disagree": 0}, "on_each_pair's_order": {"agree": 1, "disagree": 0}, "mean_difference": 0.435, "mean_absolute_difference_as_percent_of_the_mean_size": 20.2, "mean_absolute_difference_in_changes_between_members_as_percent_of_their_mean_size": 14.3}, "CCSD(T) on a cluster against r²SCAN+rVV10": {"on_each_member's_sign": {"agree": 2, "disagree": 0}, "on_each_pair's_order": {"agree": 1, "disagree": 0}, "mean_difference": 0.38, "mean_absolute_difference_as_percent_of_the_mean_size": 17.6, "mean_absolute_difference_in_changes_between_members_as_percent_of_their_mean_size": 28.6}, "RPBE against r²SCAN+rVV10": {"on_each_member's_sign": {"agree": 2, "disagree": 0}, "on_each_pair's_order": {"agree": 1, "disagree": 0}, "mean_difference": 0.05, "mean_absolute_difference_as_percent_of_the_mean_size": 2.3, "mean_absolute_difference_in_changes_between_members_as_percent_of_their_mean_size": 28.6}}}, {"quantity": "the largest rise on the whole way from the reactants to the products, any desorption included, in eV", "methods_and_checks": ["Plane-wave PAW DFT on slabs in the DFT code, with no zero-point terms. A learned potential proposed the structures, r²SCAN+rVV10 converged them, and any other method is a single point on those. This sort of step hasn't been checked against measurements. Where 17 of our saddles' energies from the gas were set against experiments, mostly for small molecules on silicon and metals, r²SCAN+rVV10 was off by 0.38 eV on average (70% of their mean size), and too low in 16. On the same structures the error was 0.30 eV (55%) in rev-vdW-DF2, 0.28 eV (51%) in RPBE. RPBE has no dispersion term, so can put a state that dispersion binds, as it does a large adsorbed molecule, far too high. The methods' agreement is therefore also counted without it. A value “on a cluster” is a hybrid's on the slab, corrected to the named method on a cluster that is cut from it, and so isn't independent of that hybrid's."], "members": [{"member": "(001)-2×1", "note": "Its value was withheld."}, {"member": "(110)", "r²SCAN+rVV10": 2.19, "CCSD(T) on a cluster": 2.58, "HSE06-D3(BJ)": 2.19, "rev-vdW-DF2": 2.0, "RPBE": 2.38, "ωB97M-V": 2.63}, {"member": "(111)", "r²SCAN+rVV10": 2.12, "CCSD(T) on a cluster": 2.49, "HSE06-D3(BJ)": 2.13, "rev-vdW-DF2": 1.94, "RPBE": 2.34, "ωB97M-V": 2.55}], "agreement": {"margin": 0.03, "all methods but CCSD(T) on a cluster and RPBE": {"on_each_member's_sign": {"agree": 2, "disagree": 0}, "on_each_pair's_order": {"agree": 1, "disagree": 0}}, "all methods": {"on_each_member's_sign": {"agree": 2, "disagree": 0}, "on_each_pair's_order": {"agree": 1, "disagree": 0}}, "HSE06-D3(BJ) against r²SCAN+rVV10": {"on_each_member's_sign": {"agree": 2, "disagree": 0}, "on_each_pair's_order": {"agree": 1, "disagree": 0}, "mean_difference": 0.005, "mean_absolute_difference_as_percent_of_the_mean_size": 0.2, "mean_absolute_difference_in_changes_between_members_as_percent_of_their_mean_size": 14.3}, "rev-vdW-DF2 against r²SCAN+rVV10": {"on_each_member's_sign": {"agree": 2, "disagree": 0}, "on_each_pair's_order": {"agree": 1, "disagree": 0}, "mean_difference": -0.185, "mean_absolute_difference_as_percent_of_the_mean_size": 8.6, "mean_absolute_difference_in_changes_between_members_as_percent_of_their_mean_size": 14.3}, "ωB97M-V against r²SCAN+rVV10": {"on_each_member's_sign": {"agree": 2, "disagree": 0}, "on_each_pair's_order": {"agree": 1, "disagree": 0}, "mean_difference": 0.435, "mean_absolute_difference_as_percent_of_the_mean_size": 20.2, "mean_absolute_difference_in_changes_between_members_as_percent_of_their_mean_size": 14.3}, "CCSD(T) on a cluster against r²SCAN+rVV10": {"on_each_member's_sign": {"agree": 2, "disagree": 0}, "on_each_pair's_order": {"agree": 1, "disagree": 0}, "mean_difference": 0.38, "mean_absolute_difference_as_percent_of_the_mean_size": 17.6, "mean_absolute_difference_in_changes_between_members_as_percent_of_their_mean_size": 28.6}, "RPBE against r²SCAN+rVV10": {"on_each_member's_sign": {"agree": 2, "disagree": 0}, "on_each_pair's_order": {"agree": 1, "disagree": 0}, "mean_difference": 0.205, "mean_absolute_difference_as_percent_of_the_mean_size": 9.5, "mean_absolute_difference_in_changes_between_members_as_percent_of_their_mean_size": 42.9}}}, {"quantity": "the saddle's energy from the gas, in eV", "methods_and_checks": ["Plane-wave PAW DFT on slabs in the DFT code, with no zero-point terms. A learned potential proposed the structures, r²SCAN+rVV10 converged them, and any other method is a single point on those. This sort of step hasn't been checked against measurements. Where 17 of our saddles' energies from the gas were set against experiments, mostly for small molecules on silicon and metals, r²SCAN+rVV10 was off by 0.38 eV on average (70% of their mean size), and too low in 16. On the same structures the error was 0.30 eV (55%) in rev-vdW-DF2, 0.28 eV (51%) in RPBE. RPBE has no dispersion term, so can put a state that dispersion binds, as it does a large adsorbed molecule, far too high. The methods' agreement is therefore also counted without it. A value “on a cluster” is a hybrid's on the slab, corrected to the named method on a cluster that is cut from it, and so isn't independent of that hybrid's."], "members": [{"member": "(001)-2×1", "note": "Its value was withheld."}, {"member": "(110)", "r²SCAN+rVV10": 1.97, "CCSD(T) on a cluster": 2.3, "HSE06-D3(BJ)": 1.82, "rev-vdW-DF2": 1.77, "RPBE": 2.38, "ωB97M-V": 2.34}, {"member": "(111)", "r²SCAN+rVV10": 1.92, "CCSD(T) on a cluster": 2.22, "HSE06-D3(BJ)": 1.77, "rev-vdW-DF2": 1.73, "RPBE": 2.34, "ωB97M-V": 2.27}], "agreement": {"margin": 0.03, "all methods but CCSD(T) on a cluster and RPBE": {"on_each_member's_sign": {"agree": 2, "disagree": 0}, "on_each_pair's_order": {"agree": 1, "disagree": 0}}, "all methods": {"on_each_member's_sign": {"agree": 2, "disagree": 0}, "on_each_pair's_order": {"agree": 1, "disagree": 0}}, "HSE06-D3(BJ) against r²SCAN+rVV10": {"on_each_member's_sign": {"agree": 2, "disagree": 0}, "on_each_pair's_order": {"agree": 1, "disagree": 0}, "mean_difference": -0.15, "mean_absolute_difference_as_percent_of_the_mean_size": 7.7, "mean_absolute_difference_in_changes_between_members_as_percent_of_their_mean_size": 0.0}, "rev-vdW-DF2 against r²SCAN+rVV10": {"on_each_member's_sign": {"agree": 2, "disagree": 0}, "on_each_pair's_order": {"agree": 1, "disagree": 0}, "mean_difference": -0.195, "mean_absolute_difference_as_percent_of_the_mean_size": 10.0, "mean_absolute_difference_in_changes_between_members_as_percent_of_their_mean_size": 20.0}, "ωB97M-V against r²SCAN+rVV10": {"on_each_member's_sign": {"agree": 2, "disagree": 0}, "on_each_pair's_order": {"agree": 1, "disagree": 0}, "mean_difference": 0.36, "mean_absolute_difference_as_percent_of_the_mean_size": 18.5, "mean_absolute_difference_in_changes_between_members_as_percent_of_their_mean_size": 40.0}, "CCSD(T) on a cluster against r²SCAN+rVV10": {"on_each_member's_sign": {"agree": 2, "disagree": 0}, "on_each_pair's_order": {"agree": 1, "disagree": 0}, "mean_difference": 0.315, "mean_absolute_difference_as_percent_of_the_mean_size": 16.2, "mean_absolute_difference_in_changes_between_members_as_percent_of_their_mean_size": 60.0}, "RPBE against r²SCAN+rVV10": {"on_each_member's_sign": {"agree": 2, "disagree": 0}, "on_each_pair's_order": {"agree": 1, "disagree": 0}, "mean_difference": 0.415, "mean_absolute_difference_as_percent_of_the_mean_size": 21.3, "mean_absolute_difference_in_changes_between_members_as_percent_of_their_mean_size": 20.0}}}, {"quantity": "the adsorption energy, in eV", "methods_and_checks": ["Plane-wave PAW DFT on slabs in the DFT code, with no zero-point terms. A learned potential proposed the structures, r²SCAN+rVV10 converged them, and any other method is a single point on those. This sort of step hasn't been checked against measurements. Where 17 of our saddles' energies from the gas were set against experiments, mostly for small molecules on silicon and metals, r²SCAN+rVV10 was off by 0.38 eV on average (70% of their mean size), and too low in 16. On the same structures the error was 0.30 eV (55%) in rev-vdW-DF2, 0.28 eV (51%) in RPBE. RPBE has no dispersion term, so can put a state that dispersion binds, as it does a large adsorbed molecule, far too high. The methods' agreement is therefore also counted without it. A value “on a cluster” is a hybrid's on the slab, corrected to the named method on a cluster that is cut from it, and so isn't independent of that hybrid's."], "members": [{"member": "(001)-2×1", "note": "Its own record lists a doubt.", "r²SCAN+rVV10": -0.37, "CCSD(T) on a cluster": -0.5, "HSE06-D3(BJ)": -0.56, "rev-vdW-DF2": -0.34, "RPBE": 0.36, "ωB97M-V": -0.51}, {"member": "(110)", "r²SCAN+rVV10": -0.22, "CCSD(T) on a cluster": -0.28, "HSE06-D3(BJ)": -0.36, "rev-vdW-DF2": -0.23, "RPBE": 0.15, "ωB97M-V": -0.29}, {"member": "(111)", "r²SCAN+rVV10": -0.2, "CCSD(T) on a cluster": -0.27, "HSE06-D3(BJ)": -0.36, "rev-vdW-DF2": -0.21, "RPBE": 0.17, "ωB97M-V": -0.28}], "agreement": {"margin": 0.03, "all methods but CCSD(T) on a cluster and RPBE": {"on_each_member's_sign": {"agree": 3, "disagree": 0}, "on_each_pair's_order": {"agree": 2, "disagree": 0, "too_close_to_tell": 1}}, "all methods": {"on_each_member's_sign": {"agree": 0, "disagree": 3}, "on_each_pair's_order": {"agree": 0, "disagree": 2, "too_close_to_tell": 1}}, "HSE06-D3(BJ) against r²SCAN+rVV10": {"on_each_member's_sign": {"agree": 3, "disagree": 0}, "on_each_pair's_order": {"agree": 2, "disagree": 0, "too_close_to_tell": 1}, "mean_difference": -0.163, "mean_absolute_difference_as_percent_of_the_mean_size": 62.0, "mean_absolute_difference_in_changes_between_members_as_percent_of_their_mean_size": 29.4}, "rev-vdW-DF2 against r²SCAN+rVV10": {"on_each_member's_sign": {"agree": 3, "disagree": 0}, "on_each_pair's_order": {"agree": 2, "disagree": 0, "too_close_to_tell": 1}, "mean_difference": 0.00333, "mean_absolute_difference_as_percent_of_the_mean_size": 6.3, "mean_absolute_difference_in_changes_between_members_as_percent_of_their_mean_size": 23.5}, "ωB97M-V against r²SCAN+rVV10": {"on_each_member's_sign": {"agree": 3, "disagree": 0}, "on_each_pair's_order": {"agree": 2, "disagree": 0, "too_close_to_tell": 1}, "mean_difference": -0.0967, "mean_absolute_difference_as_percent_of_the_mean_size": 36.7, "mean_absolute_difference_in_changes_between_members_as_percent_of_their_mean_size": 41.2}, "CCSD(T) on a cluster against r²SCAN+rVV10": {"on_each_member's_sign": {"agree": 3, "disagree": 0}, "on_each_pair's_order": {"agree": 2, "disagree": 0, "too_close_to_tell": 1}, "mean_difference": -0.0867, "mean_absolute_difference_as_percent_of_the_mean_size": 32.9, "mean_absolute_difference_in_changes_between_members_as_percent_of_their_mean_size": 41.2}, "RPBE against r²SCAN+rVV10": {"on_each_member's_sign": {"agree": 0, "disagree": 3}, "on_each_pair's_order": {"agree": 0, "disagree": 2, "too_close_to_tell": 1}, "mean_difference": 0.49, "mean_absolute_difference_as_percent_of_the_mean_size": 186.1, "mean_absolute_difference_in_changes_between_members_as_percent_of_their_mean_size": 211.8}}}, {"quantity": "the reaction energy, in eV", "methods_and_checks": ["Plane-wave PAW DFT on slabs in the DFT code, with no zero-point terms. A learned potential proposed the structures, r²SCAN+rVV10 converged them, and any other method is a single point on those. This sort of step hasn't been checked against measurements. Where 17 of our saddles' energies from the gas were set against experiments, mostly for small molecules on silicon and metals, r²SCAN+rVV10 was off by 0.38 eV on average (70% of their mean size), and too low in 16. On the same structures the error was 0.30 eV (55%) in rev-vdW-DF2, 0.28 eV (51%) in RPBE. RPBE has no dispersion term, so can put a state that dispersion binds, as it does a large adsorbed molecule, far too high. The methods' agreement is therefore also counted without it. A value “on a cluster” is a hybrid's on the slab, corrected to the named method on a cluster that is cut from it, and so isn't independent of that hybrid's."], "members": [{"member": "(001)-2×1", "note": "Its own record lists a doubt.", "r²SCAN+rVV10": -0.28, "CCSD(T) on a cluster": -0.33, "HSE06-D3(BJ)": -0.38, "rev-vdW-DF2": -0.3, "RPBE": -0.12, "ωB97M-V": -0.3}, {"member": "(110)", "r²SCAN+rVV10": -0.21, "CCSD(T) on a cluster": -0.27, "HSE06-D3(BJ)": -0.31, "rev-vdW-DF2": -0.22, "RPBE": 0.06, "ωB97M-V": -0.25}, {"member": "(111)", "r²SCAN+rVV10": -0.26, "CCSD(T) on a cluster": -0.31, "HSE06-D3(BJ)": -0.37, "rev-vdW-DF2": -0.28, "RPBE": -0.06, "ωB97M-V": -0.29}], "agreement": {"margin": 0.03, "all methods but CCSD(T) on a cluster and RPBE": {"on_each_member's_sign": {"agree": 3, "disagree": 0}, "on_each_pair's_order": {"agree": 2, "disagree": 0, "too_close_to_tell": 1}}, "all methods": {"on_each_member's_sign": {"agree": 2, "disagree": 1}, "on_each_pair's_order": {"agree": 2, "disagree": 0, "too_close_to_tell": 1}}, "HSE06-D3(BJ) against r²SCAN+rVV10": {"on_each_member's_sign": {"agree": 3, "disagree": 0}, "on_each_pair's_order": {"agree": 2, "disagree": 0, "too_close_to_tell": 1}, "mean_difference": -0.103, "mean_absolute_difference_as_percent_of_the_mean_size": 41.3, "mean_absolute_difference_in_changes_between_members_as_percent_of_their_mean_size": 14.3}, "rev-vdW-DF2 against r²SCAN+rVV10": {"on_each_member's_sign": {"agree": 3, "disagree": 0}, "on_each_pair's_order": {"agree": 2, "disagree": 0, "too_close_to_tell": 1}, "mean_difference": -0.0167, "mean_absolute_difference_as_percent_of_the_mean_size": 6.7, "mean_absolute_difference_in_changes_between_members_as_percent_of_their_mean_size": 14.3}, "ωB97M-V against r²SCAN+rVV10": {"on_each_member's_sign": {"agree": 3, "disagree": 0}, "on_each_pair's_order": {"agree": 2, "disagree": 0, "too_close_to_tell": 1}, "mean_difference": -0.03, "mean_absolute_difference_as_percent_of_the_mean_size": 12.0, "mean_absolute_difference_in_changes_between_members_as_percent_of_their_mean_size": 28.6}, "CCSD(T) on a cluster against r²SCAN+rVV10": {"on_each_member's_sign": {"agree": 3, "disagree": 0}, "on_each_pair's_order": {"agree": 2, "disagree": 0, "too_close_to_tell": 1}, "mean_difference": -0.0533, "mean_absolute_difference_as_percent_of_the_mean_size": 21.3, "mean_absolute_difference_in_changes_between_members_as_percent_of_their_mean_size": 14.3}, "RPBE against r²SCAN+rVV10": {"on_each_member's_sign": {"agree": 2, "disagree": 1}, "on_each_pair's_order": {"agree": 2, "disagree": 0, "too_close_to_tell": 1}, "mean_difference": 0.21, "mean_absolute_difference_as_percent_of_the_mean_size": 84.0, "mean_absolute_difference_in_changes_between_members_as_percent_of_their_mean_size": 157.1}}}]}